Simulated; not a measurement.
{"formula": "Fe3Au2", "space_group": "I4/mmm", "property": "electric field gradients and quadrupole couplings", "method": {"name": "r²SCAN", "program": "dft", "known_error": "These runs use the DFT code's usual PAW data, as the ground state did."}, "notes": ["The gradients are for atoms at rest. Vzz is the tensor's principal value of largest size. A coupling is the size of eQVzz/h, for the isotope's tabulated quadrupole moment Q (Stone, IAEA, INDC(NDS)-0833, 2021). A site's number counts its element's sites in the structure's order.", "Spin–orbit coupling is left out, which can move the gradients at and beside Au. In our tests it moved some heavy elements' by next to nothing, and Bi's in Bi₂Se₃ by over half.", "The gradients are those of the magnetic state, whose order, uneven filling of the orbitals or slight distortion can give a site a gradient or an asymmetry that the structure's symmetry forbids. Where it makes a site's atoms differ, the largest is given. An NQR line leaves out the hyperfine field of that order, which would split it.", "The remaining notes are on the crystal's structure and ground state.", "r²SCAN puts the magnetic metals Cr, Fe and Co too low in energy beside many of their compounds, so one that has been made can seem unstable, most of all where that element is among its competing phases.", "r²SCAN can give a metal moments that are too large, or that the real one lacks, and can choose the wrong order."], "caution": "Some of these results are doubtful; see the notes after them.", "values": {"sites": {"Fe1": {"Vzz_1e21_V_per_m2": 1.58, "asymmetry": 0.0}, "Fe2": {"Vzz_1e21_V_per_m2": 0.89, "asymmetry": 0.02}, "Au": {"Vzz_1e21_V_per_m2": -5.34, "asymmetry": 0.11, "Vzz_axis": "along c (towards a neighbouring Fe)", "isotope": "197Au", "quadrupole_coupling_size_MHz": 70.6, "highest_NQR_line_MHz": 35.4}}}, "structure": {"cell": {"a": 2.992, "c": 15.954}, "sites": [["Fe", "2a", 0, 0, 0], ["Fe", "4e", 0, 0, 0.4164], ["Au", "4e", 0, 0, 0.1863]], "relaxed_in": "r²SCAN", "starting_structure": "a calculated one from the Alexandria database"}, "ground_state": {"method": "r²SCAN", "program": "dft", "energy_above_hull_meV_per_atom": 29, "magnetic_order": "ferromagnetic"}, "notes_on_the_results": {"notes": ["By Löwdin's projections in the DFT code, Au's d orbitals hold 9.71 electrons, and dxy + dx²−y² − (dxz + dyz)/2 − dz² is +0.02, with z along the axis of Vzz. These counts move charge from anions to cations, so they compare only between sites with like neighbours, and to about 0.03 electron. A positive imbalance makes Vzz more positive, but uneven p orbitals, which aren't counted, often outweigh it.", "The gradient at Au is less sure than the known error says. Those of linear gold(I) were 11 to 38% too small, and those of square-planar gold(III) up to 1.9 mm/s off, most of all where the measured one is near zero.", "At Fe1 and Fe2, a coarser mesh of k-points may change the gradient by up to a quarter, or by 0.04 × 10²¹ V/m² where it is small.", "The remaining notes are on the crystal's structure and ground state.", "The crystal's relaxation began in space group Immm with 5 atoms in the primitive cell, and ended within 0.03 Å of the higher symmetry of space group I4/mmm."]}, "run_times": {"this_property": ["r²SCAN single point with electric field gradients (5 atoms, 5,760 k-points, spin-polarised): 67 s on 16 vCPUs (Intel Xeon).", "r²SCAN single point with electric field gradients on a coarser k-mesh as a check (5 atoms, 2,700 k-points, spin-polarised): 3.7 min on 4 vCPUs (Intel Xeon).", "r²SCAN single point (5 atoms, 1,280 k-points, spin-polarised): 60 s on 4 vCPUs (AMD EPYC).", "Together these used 37 vCPU-minutes."]}}